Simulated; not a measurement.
{"formula": "NaTl3Pa2Te6", "space_group": "C2/m", "property": "relaxed structure and formation energy", "method": {"name": "r²SCAN+rVV10", "program": "dft", "known_error": "On compounds of Pa to Cm in our tests, with or without rVV10, it missed over 50 measured formation enthalpies by 0.07 to 0.08 eV per atom and 147 volumes by 2.2% on average. Its competing phases and elements may have used any of our builds. Put on one zero, their energies agreed within 0.13 meV per atom in nine of ten, but about one magnetic run in fifty ended in another state."}, "notes": ["A learned potential took the relaxation's first steps, and DFT finished it. No distortion of lower symmetry was looked for, except any that an order of spins or orbitals brings, so the crystal may be unstable against one.", "The values with spin–orbit coupling rest on a further run, with no atom moved and the spins started along c. All the others leave it out. With Pa to Cm we haven't tested the coupling's effect on the formation energy against measurement, and it can differ much between functionals and between programs.", "The hull is built from a list of measured and predicted phases of these elements, in the same method. Most of those were relaxed by a learned potential and then loosely by DFT, which in a few left the potential's cell as it was.", "In our tests the cohesive energies of Th to Cm missed by up to 1 eV per atom.", "Without spin–orbit coupling, which lowers free atoms of Tl, Pb, Bi and Po, the cohesive energy is too high.", "A label such as Tl1 counts that element's sites, in the structure's order.", "The formation energy is relative to bcc Na, hcp Tl, tetragonal Pa and trigonal Te.", "Our list of phases has no other structure of this formula, so none was compared.", "Few compounds of Pa have been made, so a missing competing phase is likelier than usual.", "A partly filled 5f shell has several states in r²SCAN, and a calculation can end in one that is up to 0.1 eV per atom above the lowest, with another gap and another ranking of the magnetic orders.", "The moments on protactinium are the spins alone, without the orbital moment, which opposes the spin and is usually as large or larger. The real moments on protactinium, and their order, may be quite different, or they may vanish.", "Protactinium has no stable isotope, so this crystal is radioactive.", "Its gap is called direct or indirect in the zone of the magnetic cell, which is twice as large as the crystal's primitive cell and folds its bands.", "With moments on an open 5f shell, the gap in r²SCAN+rVV10 was typically one to two thirds of HSE06's in our tests, both without spin–orbit coupling, which may narrow them.", "With spin–orbit coupling a gap in r²SCAN+rVV10 is usually too narrow, so it needn't be nearer the real one than the gap without.", "r²SCAN+rVV10 can choose the wrong magnetic order, or give one to a crystal that really has none."], "caution": "Some of these results are doubtful; see the notes after them.", "values": {"formation_energy_eV_per_atom": -0.803, "energy_above_hull_meV_per_atom": 38, "cohesive_energy_eV_per_atom": 3.88, "band_gap_eV": 0.61, "gap_is_direct": true, "least_direct_gap_eV": 0.61, "density_g_per_cm3": 7.3, "volume_Å3_per_atom": 35.34, "magnetic_order": "antiferromagnetic", "kind_of_order_is_decided_in_this_method": true, "net_moment_μB_per_formula_unit": 0.0, "formation_energy_with_spin_orbit_eV_per_atom": -0.767, "band_gap_with_spin_orbit_eV": 0.43, "dimensions_of_bonding": 3, "is_polar": false, "nearest_neighbours_Å": {"Pa–Te": 2.94, "Na–Te": 3.2, "Tl–Te": 3.37}, "neighbours": {"Na": "6 Te (4 at 3.20 and 2 at 3.35 Å) [NaTe₆ octahedron, angles 87 to 93°]", "Tl1": "6 Te (4 at 3.40 and 2 at 3.50 Å) [TlTe₆ octahedron, angles 78 to 102°]", "Tl2": "6 Te at 3.37 to 3.53 Å [TlTe₆ octahedron, angles 78 to 102°]", "Pa": "6 Te at 2.94 to 3.19 Å [PaTe₆ octahedron, angles 84 to 96°]", "Te1": "2 Pa at 3.09 Å, 1 Na at 3.35 Å and 3 Tl (2 at 3.43 and 1 at 3.47 Å)", "Te2": "3 Pa (2 at 3.15 and 1 at 3.19 Å) and 3 Tl (1 at 3.50 and 2 at 3.53 Å)", "Te3": "1 Pa at 2.94 Å, 2 Na at 3.20 Å and 3 Tl (1 at 3.37 and 2 at 3.40 Å)"}, "lowest_mixture_of_other_formulas": [{"formula": "Tl2PaTe3", "space_group": "C2/m", "share_of_atoms": 0.75, "formation_energy_eV_per_atom": -0.734, "structure_is_from": "Alexandria"}, {"formula": "Na2PaTe3", "space_group": "C2/m", "share_of_atoms": 0.25, "formation_energy_eV_per_atom": -1.164, "structure_is_from": "Alexandria"}], "energy_above_that_mixture_meV_per_atom": 38}, "structure": {"cell": {"a": 20.767, "b": 4.505, "c": 9.571, "beta": 108.67}, "sites": [["Na", "2a", 0, 0, 0], ["Tl", "2c", 0, 0, 0.5], ["Tl", "4i", 0.3447, 0, 0.1754], ["Pa", "4i", 0.3368, 0, 0.6805], ["Te", "4i", 0.17, 0, 0.1032], ["Te", "4i", 0.1749, 0, 0.5572], ["Te", "4i", 0.4856, 0, 0.7544]], "relaxed_in": "r²SCAN+rVV10", "before_relaxation": {"source": "a calculated one from the Alexandria database", "space_group": "C2/m", "cell": {"a": 20.916, "b": 4.448, "c": 9.769, "beta": 108.86}, "sites": [["Na", "2a", 0, 0, 0], ["Tl", "2c", 0, 0, 0.5], ["Tl", "4i", 0.3437, 0, 0.1683], ["Pa", "4i", 0.334, 0, 0.6722], ["Te", "4i", 0.1711, 0, 0.1124], ["Te", "4i", 0.175, 0, 0.5588], ["Te", "4i", 0.4824, 0, 0.7516]]}}, "notes_on_the_results": {"notes": ["Through its 6 Te, Na shares edges with 2 Na, 6 Tl and 4 Pa, and corners with 6 Tl. Through its 6 Te, Tl1 shares edges with 2 Na, 6 Tl and 4 Pa, and corners with 4 Na and 2 Pa. Through its 6 Te, Tl2 shares edges with 2 Na, 6 Tl and 4 Pa, and corners with 1 Na and 5 Pa. Through its 6 Te, Pa shares edges with 2 Na, 6 Tl and 4 Pa, and corners with 6 Tl.", "Spin–orbit coupling changes the gap by at most a third, and on average narrows the direct gaps by under a third of the least one, so the bands are taken not to be inverted by it. Its band edges weren't searched for again with spin–orbit coupling, so its gap with that may be too wide."]}, "run_times": {"relaxation_and_ground_state": ["The learned potential PET-MAD, first guess at the structure, which DFT may not use (12 atoms): 12 s on 4 vCPUs (AMD EPYC).", "r²SCAN+rVV10 single point (12 atoms, 24 k-points, spin-polarised): 33 s on 4 vCPUs (Intel Xeon).", "r²SCAN+rVV10 single point, 12 runs (light settings): from 4 s (12 atoms, 108 k-points) to 1.8 min (24 atoms, 60 k-points, spin-polarised) on 16 vCPUs, summing to 7.7 min.", "r²SCAN+rVV10 relaxation, 4 runs (spin-polarised): from 65 s (12 atoms, 96 k-points, 8 steps) to 2.1 min (24 atoms, 48 k-points, 2 steps) on 16 vCPUs, summing to 5.8 min.", "r²SCAN+rVV10 single point with band energies, 3 runs (24 atoms, spin-polarised): from 66 s (18 k-points, bands at 13 k-points) to 3.7 min (48 k-points, bands at 77 k-points) on 16 vCPUs (Intel Xeon), summing to 7.3 min.", "r²SCAN+rVV10+SOC single point with band energies (24 atoms, 18 k-points, bands at 13 k-points): 5.0 min on 16 vCPUs (Intel Xeon).", "Together these used 6.9 vCPU-hours."]}}